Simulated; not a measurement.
{"formula": "MoF5", "space_group": "Pbcm", "property": "lattice thermal conductivity", "of": {"temperature_K": 300}, "method": {"name": "the phonons' Boltzmann equation with three-phonon, four-phonon and isotope scattering but none by spins, and wave-like tunnelling between branches, on forces from r²SCAN+U+rVV10", "program": "The DFT code, phono3py 4.13 and FourPhonon 1.3, with our own scripts for the force constants", "known_error": "In our tests near 300 K, some in PBEsol, crystals that were too anharmonic for this method or had imaginary modes came out at 0.3 to 4 times the measured value."}, "notes": ["The forces are those of the antiferromagnetic state that was calculated, at 0 K. Heat that the spins carry is left out, and so is their scattering of phonons. That scattering would lower the lattice's part, above all where the spins are disordered. In our test at 300 K, MnF₂, MnO and MnTe, and NiO and Fe₂O₃ with a U, came out at 0.7 to 1.4 times their measured conductivities, but Cr₂O₃ at 3.4 times.", "An element's sites are numbered in the order in which the structure lists them.", "Wavevectors q are in the reciprocal axes of the conventional cell.", "The remaining notes are on the crystal's structure and ground state.", "r²SCAN+U+rVV10 can choose the wrong magnetic order, or give one to a crystal that really has none.", "A U can give moments to a compound with one d electron that really has none, as it does the metal SrVO₃, and VO₂, whose ions really pair."], "caution": "Some of these results are doubtful; see the notes after them.", "structure": {"cell": {"a": 7.585, "b": 7.787, "c": 5.902}, "sites": [["Mo", "4d", 0.2402, 0.0869, 0.25], ["F", "4c", 0.1498, 0.25, 0], ["F", "4d", 0.0106, 0.02, 0.25], ["F", "4d", 0.4243, 0.235, 0.25], ["F", "8e", 0.3168, 0.5568, 0.5233]], "relaxed_in": "r²SCAN+U+rVV10 (U = 2.7 eV on Mo)", "starting_structure": "a guess, made by putting other elements into another crystal's structure, and relaxing or resizing it with learned potentials"}, "values": {"conductivity_W_per_m_K": null}, "ground_state": {"method": "r²SCAN+U+rVV10", "program": "dft", "energy_above_hull_meV_per_atom": 9, "magnetic_order": "antiferromagnetic"}, "notes_on_the_results": {"notes": ["The conductivity isn't settled, since at 300 K the calculated widths of its phonons are on average 33.3% of their frequencies, counting none as over 100%, and we trust this perturbation theory only up to 8%. Without four-phonon scattering, whose calculated rates are unsure once they are so high, the mean width would be 10.2%. The fitted force constants give no imaginary phonon.", "Much of the heat would pass by tunnelling between modes, which this method overestimates in a crystal of weakly bound layers, chains or molecules. The solution itself came to 0.59 W/(m K), as a mean over directions. That and the figures below may be far off, and count as no values. In our tests, crystals that were too anharmonic mostly came out at 0.4 to 0.9 times their measured conductivities, but CuI at 4 times. The force constants were fitted to the forces in 58 randomly displaced supercells, with Born charges found by perturbation theory with PBEsol+U, on the crystal as relaxed in that, with a U of 4.38 eV on Mo.", "By direction, the solution came to 0.56 W/(m K) along a, 0.53 along b and 0.69 along c. The lowest isn't settled, since much of it is tunnelling between modes, which this method overestimates across weakly bound layers or chains. The middle principal value, 0.56, may be too high, since 90% of it is tunnelling between modes, which this method overestimates across weakly bound chains or molecules.", "The heat capacity is 2.29 MJ/(m³ K). In displacements as large as classical thermal motion's, the cubic forces are 19% of the harmonic ones. The strongest bonds set that figure, which says little of a loosely held atom. Over all the modes, most of which carry little heat, the phonons' widths are on average 33.3% of their frequencies, and would be 10.2% without four-phonon scattering. Four-phonon collisions make 51% of the scattering of those that carry the heat.", "Half of the heat is carried by phonons below 115 cm⁻¹, and nine tenths below 501, in a spectrum that reaches 790 and whose widest gap runs from 532 to 671. Half is carried by free paths of over 0.35 nm, in modes that hold 5.0% of the heat capacity. Half is carried by phonons that are faster than 1.3 km/s, and half by those that live longer than 0.27 ps. These medians follow whichever modes still carry the heat, so more scattering can raise them.", "By frequency, in steps of 100 cm⁻¹ from zero, the shares of the heat are 49, 12, 22, 2, 5, 3, 1 and 6%. By branch, counted from the lowest at each wavevector, the first 6 carry 11, 15, 10, 4, 1 and 1%, and the other 66 together 57%.", "These are the 8 modes with the largest shares of the heat on this mesh of 245 wavevectors, each with its number of equivalent wavevectors, its frequency, speed and lifetime, and their joint share: branch 3 at q = (1/7, 0, 1/7), ×4, 29 cm⁻¹, 2.4 km/s, 1.4 ps, 2.7%; branch 2 at q = (0, 1/5, 0), ×2, 15 cm⁻¹, 1.7 km/s, 3.0 ps, 1.8%; branch 1 at q = (1/7, 1/5, 1/7), ×8, 18 cm⁻¹, 1.5 km/s, 1.3 ps, 1.7%; branch 4 at q = (0, 1/5, 1/7), ×4, 32 cm⁻¹, 2.3 km/s, 0.91 ps, 1.6%; branch 3 at q = (1/7, 0, 0), ×2, 12 cm⁻¹, 1.9 km/s, 3.1 ps, 1.6%; branch 2 at q = (0, 0, 1/7), ×2, 15 cm⁻¹, 1.8 km/s, 2.4 ps, 1.4%; branch 3 at q = (0, 1/5, 0), ×2, 19 cm⁻¹, 2.1 km/s, 1.5 ps, 1.4%; branch 2 at q = (1/7, 1/5, 1/7), ×8, 20 cm⁻¹, 1.4 km/s, 1.3 ps, 1.4%. The modes nearest Γ also stand for the longer waves that the mesh misses, so their shares, and those of the lowest frequencies, depend on the mesh. The four-phonon rates are sampled at random, so the lifetime and share of a mode that is scattered mostly that way can be far off.", "It would be 28% higher without four-phonon scattering, the same with one isotope of each element, and the same by relaxation times. Tunnelling between modes gives 83% of it, or 0.49 W/(m K), which is left out of the shares of the heat above. In grains of 100 nm, whose walls scatter every phonon, it is 0.59 W/(m K), or 100% as much. That includes 0.49 W/(m K) of tunnelling, which was calculated again with the walls' scattering added to the modes' widths. Of the heat in those grains, tunnelling aside, half is carried below 116 cm⁻¹ and nine tenths below 501, and the lowest three branches carry 36%. Tunnelling isn't calculated again for the mean values without four-phonon scattering and with one isotope of each element, but is held at 0.49 W/(m K).", "By the fitted force constants, the lowest optical mode at Γ is 31 cm⁻¹, with 72% of its kinetic energy on F (42% on F4 and 23% on F2) and 28% on Mo; and the lowest mode of the waves that double the cell, at q = (0, 1/2, 0), is 21 cm⁻¹, moving the atoms mostly along a, with 65% of its kinetic energy on F (39% on F4 and 19% on F2) and 35% on Mo. Under 40 cm⁻¹ the fit can be off by tens of cm⁻¹, and can hide a weak instability. A mode can be low because its atoms are heavy, so these shares needn't show which atom is held most loosely.", "At 300 K its phonons are strongly damped. Heat then also shifts their frequencies, which is left out, and can change the value by a third or more.", "A separate calculation of its harmonic spectrum, by frozen waves, found no imaginary mode at its own wavevectors.", "The remaining notes are on the crystal's structure and ground state.", "The crystal lies 9 meV per atom above another structure of this formula, one from the Materials Project in space group C2/m.", "The gap in r²SCAN+U+rVV10 may be too narrow, but a U on Mo or W can also open a gap in a crystal that is really a metal."]}, "run_times": {"this_property": ["Drawing of randomly displaced supercells: 2 s on 4 vCPUs (Intel Xeon).", "r²SCAN+U+rVV10 single point, 62 runs (spin-polarised): from 23 s (72 atoms, 6 k-points) to 3.9 min (120 atoms, 6 k-points) on 16 vCPUs, summing to 78 min.", "PBEsol+U single point, 4 runs (24 atoms, spin-polarised): from 14 s (36 k-points) to 18 s (12 k-points, light settings) on 4 vCPUs, summing to 66 s.", "PBEsol+U search for the lowest filling of the orbitals, 2 runs (24 atoms, 8 k-points, spin-polarised, light settings): 31 to 57 s each on 4 vCPUs.", "PBEsol+U relaxation, 3 runs (24 atoms, spin-polarised): from 8 s (24 k-points, 2 steps) to 38 s (36 k-points, 15 steps) on 16 vCPUs (AMD EPYC), summing to 66 s.", "PBEsol+U single point with band energies, 2 runs (24 atoms, 90 k-points, spin-polarised): 22 s (bands at 29 k-points) and 36 s (bands at 58 k-points) on 16 vCPUs (AMD EPYC).", "PBEsol+U DFPT permittivity and Born charges with their ground state (24 atoms, 54 k-points, further k-points of its own for the field's response, spin-polarised): 50 s on 16 vCPUs (AMD EPYC).", "phono3py and FourPhonon, phonon Boltzmann transport with three-phonon scattering and randomly sampled four-phonon processes, after a fit of force constants to given forces (24 atoms, 245 three-phonon q-points): 4.6 min on 16 vCPUs (Intel Xeon).", "Together these used 23 vCPU-hours."]}}